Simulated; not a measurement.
{"formula": "HfNiIrIn", "space_group": "F-43m", "property": "Mössbauer parameters", "of": {"nucleus": "193Ir"}, "method": {"name": "r²SCAN", "program": "dft", "known_error": "These runs use the DFT code's usual PAW data, as the ground state did."}, "notes": ["The hyperfine field rests on the calculated magnetic order, leaves out its orbital and dipolar parts, which can be as large, and isn't given as a value. It has hardly been tested at this nucleus, and may be several times off.", "Spin–orbit coupling is left out, which can move the gradients at and beside Hf, Ir and In. In our tests it moved some heavy elements' by next to nothing, and Bi's in Bi₂Se₃ by over half.", "The gradients are those of the magnetic state, whose order, uneven filling of the orbitals or slight distortion can give a site a gradient or an asymmetry that the structure's symmetry forbids."], "caution": "The crystal's structure or ground state is in some doubt; see the notes after the results.", "values": {"sites": {"Ir": {"isomer_shift_mm_per_s": 0.75, "quadrupole_splitting_mm_per_s": 0.13, "Vzz_1e21_V_per_m2": 0.86, "asymmetry": 0, "Vzz_axis": "along ⟨111⟩ (along its bonds to Hf and In)", "contact_hyperfine_field_T": null}}}, "structure": {"cell": {"a": 6.383}, "sites": [["Hf", "4a", 0, 0, 0], ["Ni", "4c", 0.25, 0.25, 0.25], ["Ir", "4d", 0.75, 0.75, 0.75], ["In", "4b", 0.5, 0.5, 0.5]], "relaxed_in": "r²SCAN", "starting_structure": "a calculated one from the Alexandria database"}, "ground_state": {"method": "r²SCAN", "program": "dft", "energy_above_hull_meV_per_atom": 57, "magnetic_order": "antiferromagnetic"}, "notes_on_the_results": {"notes": ["The parameters are for atoms at rest. Velocities are for the γ ray of 73 keV. The splitting has the sign of eQVzz, for the ground level's tabulated quadrupole moment Q of +751 mb (Stone, IAEA, INDC(NDS)-0833, 2021).", "At Ir the calculation gives a contact hyperfine field of size 1.0 T.", "By Löwdin's projections in the DFT code, Ir's d orbitals hold 8.11 electrons, and dxy + dx²−y² − (dxz + dyz)/2 − dz² is 0.00, with z along the axis of Vzz. These counts move charge from anions to cations, so they compare only between sites with like neighbours, and to about 0.03 electron. A positive imbalance makes Vzz more positive, but uneven p orbitals, which aren't counted, often outweigh it.", "The isomer shift is against Ir metal, from the density at the nucleus by a straight line that is fitted to the measured shifts of 7 sites. So few sites make the known error itself unsure, and five of them are complex ions, which we calculated in salts of our own choice.", "The structure's symmetry would allow no gradient at Ir, but the magnetic order, or a distortion too slight to be shown, breaks that symmetry.", "The remaining notes are on the crystal's structure and ground state.", "Only some starts reach its moments, and DFT often gives such a metal moments that the real one lacks, so this one's may not be real."]}, "run_times": {"this_property": ["r²SCAN single point with electric field gradients (8 atoms, 2,916 k-points, spin-polarised): 2.2 min on 16 vCPUs (Intel Xeon).", "r²SCAN single point with electric field gradients on a coarser k-mesh as a check (8 atoms, 1,372 k-points, spin-polarised): 81 s on 4 vCPUs (Intel Xeon).", "r²SCAN single point (8 atoms, 864 k-points, spin-polarised): 33 s on 16 vCPUs (AMD EPYC).", "Together these used 49 vCPU-minutes."]}}